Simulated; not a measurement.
{"series": "Exchange of hydroxide, oxide or water for C₂H₆O₂, to give Ge(IV) with 1 × ethylene glycol, at a net charge of q", "what_changes": "the net charge q, by protons", "about": "These values are gathered from the members' own records, and the series may have further members that aren't given here. A pair of members is compared in the methods that have both. The methods disagree on it if two put it in opposite orders, each by more than any stated margin, and it's otherwise too close to tell if one is within that margin. Signs are counted likewise. A percentage is null where the mean size is within the margin. Agreement between methods doesn't show that they're right.", "quantities": [{"quantity": "log₁₀ K of exchange, with 12 outer waters", "methods_and_checks": ["Single points in def2-TZVPD and SMD water, with any CCSD(T) in a local approximation (DLPNO) and near its basis limit, on B3LYP-D4's structures and vibrations of the lowest forms that a learned potential proposed, at 25 °C. Any CCSD(T) has ωB97M-V's outer waters. All methods share their arrangements, which scatter by about 6 kJ/mol a solute, so small differences between members may be chance. We found too few measured constants of this sort to check it. As a rough guide, this is the check of our binding constants. Against 553 binding constants that were measured, or follow from measured constants, ωB97M-V's values with 12 outer waters were 2.5 powers of ten off on average (50% of their mean size), with a mean error of +1.8."], "members": [{"member": "q = 0", "note": "[Ge(OH)₄] + C₂H₆O₂ ⇌ [Ge(C₂H₅O₂)(OH)₃] + H₂O.", "ωB97M-V": -0.3, "PBE0-D3(BJ)": -0.1, "r²SCAN-D4": -0.1, "CCSD(T)": -0.5}, {"member": "q = −1", "note": "[Ge(OH)₅]⁻ + C₂H₆O₂ ⇌ [Ge(C₂H₄O₂)(OH)₃]⁻ + 2 H₂O.", "ωB97M-V": 3.6, "PBE0-D3(BJ)": 4.0, "r²SCAN-D4": 3.4, "CCSD(T)": 4.3}, {"member": "q = −2", "note": "[Ge(OH)₆]²⁻ + C₂H₆O₂ ⇌ [Ge(C₂H₄O₂)(OH)₄]²⁻ + 2 H₂O.", "ωB97M-V": 3.8, "PBE0-D3(BJ)": 4.5, "r²SCAN-D4": 3.3, "CCSD(T)": 4.6}], "agreement": {"margin": 0.5, "all methods": {"on_each_member's_sign": {"agree": 2, "disagree": 0, "too_close_to_tell": 1}, "on_each_pair's_order": {"agree": 2, "disagree": 0, "too_close_to_tell": 1}}, "PBE0-D3(BJ) against ωB97M-V": {"on_each_member's_sign": {"agree": 2, "disagree": 0, "too_close_to_tell": 1}, "on_each_pair's_order": {"agree": 2, "disagree": 0, "too_close_to_tell": 1}, "mean_difference": 0.433, "mean_absolute_difference_as_percent_of_the_mean_size": 16.9, "mean_absolute_difference_in_changes_between_members_as_percent_of_their_mean_size": 12.2}, "r²SCAN-D4 against ωB97M-V": {"on_each_member's_sign": {"agree": 2, "disagree": 0, "too_close_to_tell": 1}, "on_each_pair's_order": {"agree": 2, "disagree": 0, "too_close_to_tell": 1}, "mean_difference": -0.167, "mean_absolute_difference_as_percent_of_the_mean_size": 11.7, "mean_absolute_difference_in_changes_between_members_as_percent_of_their_mean_size": 17.1}, "CCSD(T) against ωB97M-V": {"on_each_member's_sign": {"agree": 2, "disagree": 0, "too_close_to_tell": 1}, "on_each_pair's_order": {"agree": 2, "disagree": 0, "too_close_to_tell": 1}, "mean_difference": 0.433, "mean_absolute_difference_as_percent_of_the_mean_size": 22.1, "mean_absolute_difference_in_changes_between_members_as_percent_of_their_mean_size": 24.4}}}, {"quantity": "log₁₀ K of exchange, with no outer waters", "methods_and_checks": ["Single points in def2-TZVPD and SMD water, with any CCSD(T) in a local approximation (DLPNO) and near its basis limit, on B3LYP-D4's structures and vibrations of the lowest forms that a learned potential proposed, at 25 °C. Each species' form was chosen by ωB97M-V, allowing for outer waters, and so needn't be its lowest without them, or in another method. We found too few measured constants of this sort to check it. As a rough guide, this is the check of our binding constants. Against 553 binding constants that were measured, or follow from measured constants, ωB97M-V's values with no outer waters were 9.3 powers of ten off on average (185% of their mean size), with a mean error of +9.3."], "members": [{"member": "q = 0", "note": "[Ge(OH)₄] + C₂H₆O₂ ⇌ [Ge(C₂H₅O₂)(OH)₃] + H₂O.", "ωB97M-V": -1.6, "PBE0-D3(BJ)": -2.3, "r²SCAN-D4": -1.7, "LC-ωPBE-D3(BJ)": -1.9, "CCSD(T)": -1.8}, {"member": "q = −1", "note": "[Ge(OH)₅]⁻ + C₂H₆O₂ ⇌ [Ge(C₂H₄O₂)(OH)₃]⁻ + 2 H₂O.", "ωB97M-V": 3.1, "PBE0-D3(BJ)": 3.2, "r²SCAN-D4": 3.0, "LC-ωPBE-D3(BJ)": 3.6, "CCSD(T)": 3.7}, {"member": "q = −2", "note": "[Ge(OH)₆]²⁻ + C₂H₆O₂ ⇌ [Ge(C₂H₄O₂)(OH)₄]²⁻ + 2 H₂O.", "ωB97M-V": 3.7, "PBE0-D3(BJ)": 3.7, "r²SCAN-D4": 3.8, "LC-ωPBE-D3(BJ)": 4.1, "CCSD(T)": 4.5}], "agreement": {"margin": 0.5, "all methods": {"on_each_member's_sign": {"agree": 3, "disagree": 0}, "on_each_pair's_order": {"agree": 2, "disagree": 0, "too_close_to_tell": 1}}, "PBE0-D3(BJ) against ωB97M-V": {"on_each_member's_sign": {"agree": 3, "disagree": 0}, "on_each_pair's_order": {"agree": 2, "disagree": 0, "too_close_to_tell": 1}, "mean_difference": -0.2, "mean_absolute_difference_as_percent_of_the_mean_size": 9.5, "mean_absolute_difference_in_changes_between_members_as_percent_of_their_mean_size": 15.1}, "r²SCAN-D4 against ωB97M-V": {"on_each_member's_sign": {"agree": 3, "disagree": 0}, "on_each_pair's_order": {"agree": 3, "disagree": 0}, "mean_difference": -0.0333, "mean_absolute_difference_as_percent_of_the_mean_size": 3.6, "mean_absolute_difference_in_changes_between_members_as_percent_of_their_mean_size": 3.8}, "LC-ωPBE-D3(BJ) against ωB97M-V": {"on_each_member's_sign": {"agree": 3, "disagree": 0}, "on_each_pair's_order": {"agree": 2, "disagree": 0, "too_close_to_tell": 1}, "mean_difference": 0.2, "mean_absolute_difference_as_percent_of_the_mean_size": 14.3, "mean_absolute_difference_in_changes_between_members_as_percent_of_their_mean_size": 15.1}, "CCSD(T) against ωB97M-V": {"on_each_member's_sign": {"agree": 3, "disagree": 0}, "on_each_pair's_order": {"agree": 3, "disagree": 0}, "mean_difference": 0.4, "mean_absolute_difference_as_percent_of_the_mean_size": 19.0, "mean_absolute_difference_in_changes_between_members_as_percent_of_their_mean_size": 18.9}}}, {"quantity": "the product's shortest bond from the centre to that ligand, in Å", "methods_and_checks": ["B3LYP-D4 in C-PCM water, with no outer waters. Each species' form was chosen by ωB97M-V, allowing for outer waters, and so needn't be its lowest without them, or in another method."], "members": [{"member": "q = 0", "note": "In [Ge(C₂H₅O₂)(OH)₃].", "B3LYP-D4": 1.785}, {"member": "q = −1", "note": "In [Ge(C₂H₄O₂)(OH)₃]⁻.", "B3LYP-D4": 1.85}, {"member": "q = −2", "note": "In [Ge(C₂H₄O₂)(OH)₄]²⁻.", "B3LYP-D4": 1.932}]}]}